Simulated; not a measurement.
{"formula": "Ca4Al2Si2O11", "space_group": "C2", "property": "Raman spectrum", "method": {"name": "harmonic modes at Γ, from force constants, Born charges and Raman tensors by perturbation theory in r²SCAN, with Placzek's formula for a powder's areas at 532 nm and 300 K, off resonance", "program": "The DFT code, with our own scripts for the modes, their symmetries and their areas", "known_error": "In our tests on 40 insulators, half of 110 measured Raman lines were met within 1.4%, and nine in ten within 7%; the line of largest area was the one that is measured strongest in 8 of 10 crystals (whose spectra we took from memory), and no efficiency was set against a measured one."}, "notes": ["Strongest means of largest area. Widths aren't calculated, and a narrow line may stand taller.", "Only a few kinds of bond are examined in naming a mode's motion, so it may also stretch others.", "Stability away from Γ wasn't calculated.", "The remaining notes are on the crystal's structure and ground state.", "The gap in r²SCAN is typically 20 to 30% too narrow, by our tests."], "structure": {"cell": {"a": 9.146, "b": 5.206, "c": 9.125, "beta": 109.52}, "sites": [["Ca", "2a", 0, 0, 0], ["Ca", "2b", 0, 0.5685, 0.5], ["Ca", "4c", 0.2382, 0.5061, 0.2215], ["Al", "4c", 0.1277, 0.507, 0.8793], ["Si", "4c", 0.1095, 0.0157, 0.3389], ["O", "2a", 0, 0.5334, 0], ["O", "4c", 0.0163, 0.7931, 0.7535], ["O", "4c", 0.0203, 0.2893, 0.2812], ["O", "4c", 0.1662, 0.9541, 0.5193], ["O", "4c", 0.2249, 0.2251, 0.9906], ["O", "4c", 0.2483, 0.9957, 0.2622]], "relaxed_in": "r²SCAN", "starting_structure": "a calculated one from the Materials Cloud three-dimensional crystals database, as copied in the data set Massive Atomic Diversity"}, "values": {"lines_allowed_by_symmetry": 54, "strongest_line_cm-1": 919, "strongest_line_percent_of_area": 32, "strongest_line_efficiency_1e-9_per_cm_per_sr": 24, "total_efficiency_1e-9_per_cm_per_sr": 74, "lines": [{"frequency_cm-1": 90, "symmetry": "B", "area_percent_of_strongest": 5, "kinetic_energy_and_motion": "O 63%, Ca 32%"}, {"frequency_cm-1": 101, "symmetry": "A", "area_percent_of_strongest": 5, "kinetic_energy_and_motion": "O 77%"}, {"frequency_cm-1": 133, "symmetry": "B", "area_percent_of_strongest": 3, "kinetic_energy_and_motion": "Ca 58%, O 36%"}, {"frequency_cm-1": 136, "symmetry": "A", "area_percent_of_strongest": 5, "kinetic_energy_and_motion": "O 62%, Ca 22%"}, {"frequency_cm-1": 144, "symmetry": "B", "area_percent_of_strongest": 2, "kinetic_energy_and_motion": "O 50%, Ca 30%, Si 15%"}, {"frequency_cm-1": 155, "symmetry": "A", "area_percent_of_strongest": 19, "kinetic_energy_and_motion": "Ca 56%, O 40%"}, {"frequency_cm-1": 158, "symmetry": "B", "area_percent_of_strongest": 8, "kinetic_energy_and_motion": "O 53%, Ca 39%"}, {"frequency_cm-1": 168, "symmetry": "A", "area_percent_of_strongest": 9, "kinetic_energy_and_motion": "O 78%, Ca 17%; turns SiO₄ groups"}, {"frequency_cm-1": 186, "symmetry": "A", "area_percent_of_strongest": 5, "kinetic_energy_and_motion": "Ca 67%, O 29%"}, {"frequency_cm-1": 187, "symmetry": "B", "area_percent_of_strongest": 3, "kinetic_energy_and_motion": "Ca 54%, O 44%"}, {"frequency_cm-1": 203, "symmetry": "A", "area_percent_of_strongest": 6, "kinetic_energy_and_motion": "Ca 73%, O 27%"}, {"frequency_cm-1": 209, "symmetry": "B", "area_percent_of_strongest": 4, "kinetic_energy_and_motion": "Ca 73%, O 24%"}, {"frequency_cm-1": 213, "symmetry": "B", "area_percent_of_strongest": 3, "kinetic_energy_and_motion": "Ca 82%"}, {"frequency_cm-1": 213, "symmetry": "A", "area_percent_of_strongest": 2, "kinetic_energy_and_motion": "Ca 74%, O 23%"}, {"frequency_cm-1": 222, "symmetry": "B", "area_percent_of_strongest": 1, "kinetic_energy_and_motion": "Ca 75%, O 19%"}, {"frequency_cm-1": 224, "symmetry": "B", "area_percent_of_strongest": "<1", "kinetic_energy_and_motion": "O 68%, Ca 27%; turns SiO₄ groups"}, {"frequency_cm-1": 229, "symmetry": "A", "area_percent_of_strongest": 6, "kinetic_energy_and_motion": "Ca 44%, O 41%"}, {"frequency_cm-1": 254, "symmetry": "B", "area_percent_of_strongest": 1, "kinetic_energy_and_motion": "O 58%, Ca 33%"}, {"frequency_cm-1": 254, "symmetry": "A", "area_percent_of_strongest": 2, "kinetic_energy_and_motion": "O 49%, Ca 35%"}, {"frequency_cm-1": 257, "symmetry": "B", "area_percent_of_strongest": "<1", "kinetic_energy_and_motion": "O 63%, Ca 25%"}, {"frequency_cm-1": 270, "symmetry": "A", "area_percent_of_strongest": 4, "kinetic_energy_and_motion": "O 67%, Ca 19%"}, {"frequency_cm-1": 283, "symmetry": "A", "area_percent_of_strongest": 1, "kinetic_energy_and_motion": "O 91%"}, {"frequency_cm-1": 305, "symmetry": "B", "area_percent_of_strongest": "<1", "kinetic_energy_and_motion": "Ca 75%, O 18%"}, {"frequency_cm-1": 313, "symmetry": "A", "area_percent_of_strongest": 14, "kinetic_energy_and_motion": "O 63%, Ca 19%, Si 17%; shifts SiO₄ groups"}, {"frequency_cm-1": 371, "symmetry": "B", "area_percent_of_strongest": 1, "kinetic_energy_and_motion": "O 55%, Al 35%"}, {"frequency_cm-1": 376, "symmetry": "B", "area_percent_of_strongest": 1, "kinetic_energy_and_motion": "O 75%, Al 18%"}, {"frequency_cm-1": 377, "symmetry": "A", "area_percent_of_strongest": 3, "kinetic_energy_and_motion": "O 89%"}, {"frequency_cm-1": 386, "symmetry": "A", "area_percent_of_strongest": 9, "kinetic_energy_and_motion": "O 91%; bends SiO₄ groups"}, {"frequency_cm-1": 397, "symmetry": "B", "area_percent_of_strongest": 11, "kinetic_energy_and_motion": "O 91%; bends SiO₄ groups"}, {"frequency_cm-1": 413, "symmetry": "B", "area_percent_of_strongest": 1, "kinetic_energy_and_motion": "O 65%, Al 30%"}, {"frequency_cm-1": 421, "symmetry": "A", "area_percent_of_strongest": "<1", "kinetic_energy_and_motion": "O 54%, Al 43%"}, {"frequency_cm-1": 451, "symmetry": "B", "area_percent_of_strongest": "<1", "kinetic_energy_and_motion": "O 68%, Al 17%"}, {"frequency_cm-1": 455, "symmetry": "A", "area_percent_of_strongest": 1, "kinetic_energy_and_motion": "O 76%"}, {"frequency_cm-1": 465, "symmetry": "A", "area_percent_of_strongest": "<1", "kinetic_energy_and_motion": "Al 76%, O 16%; stretches Al–O"}, {"frequency_cm-1": 478, "symmetry": "B", "area_percent_of_strongest": 1, "kinetic_energy_and_motion": "Al 80%, O 15%; stretches Al–O"}, {"frequency_cm-1": 491, "symmetry": "A", "area_percent_of_strongest": 8, "kinetic_energy_and_motion": "Al 57%, O 28%"}, {"frequency_cm-1": 498, "symmetry": "B", "area_percent_of_strongest": 2, "kinetic_energy_and_motion": "O 60%, Si 29%; bends SiO₄ groups"}, {"frequency_cm-1": 514, "symmetry": "B", "area_percent_of_strongest": 1, "kinetic_energy_and_motion": "O 77%, Si 20%; bends SiO₄ groups"}, {"frequency_cm-1": 514, "symmetry": "A", "area_percent_of_strongest": 4, "kinetic_energy_and_motion": "O 71%, Si 23%; bends SiO₄ groups"}, {"frequency_cm-1": 526, "symmetry": "A", "area_percent_of_strongest": 3, "kinetic_energy_and_motion": "O 68%, Si 30%; bends SiO₄ groups"}, {"frequency_cm-1": 529, "symmetry": "B", "area_percent_of_strongest": "<1", "kinetic_energy_and_motion": "O 63%, Si 29%; bends SiO₄ groups"}, {"frequency_cm-1": 558, "symmetry": "B", "area_percent_of_strongest": "<1", "kinetic_energy_and_motion": "O 83%"}, {"frequency_cm-1": 598, "symmetry": "A", "area_percent_of_strongest": 9, "kinetic_energy_and_motion": "O 62%, Al 21%; bends SiO₄ groups"}, {"frequency_cm-1": 646, "symmetry": "B", "area_percent_of_strongest": "<1", "kinetic_energy_and_motion": "O 84%; stretches Al–O"}, {"frequency_cm-1": 660, "symmetry": "A", "area_percent_of_strongest": "<1", "kinetic_energy_and_motion": "O 82%; stretches Al–O"}, {"frequency_cm-1": 796, "symmetry": "B", "area_percent_of_strongest": "<1", "kinetic_energy_and_motion": "O 91%; stretches Al–O"}, {"frequency_cm-1": 851, "symmetry": "A", "area_percent_of_strongest": 2, "kinetic_energy_and_motion": "O 64%, Si 35%; stretches Si–O antisymmetrically"}, {"frequency_cm-1": 852, "symmetry": "B", "area_percent_of_strongest": 2, "kinetic_energy_and_motion": "O 65%, Si 35%; stretches Si–O antisymmetrically"}, {"frequency_cm-1": 869, "symmetry": "B", "area_percent_of_strongest": 2, "kinetic_energy_and_motion": "O 60%, Si 39%; stretches Si–O antisymmetrically"}, {"frequency_cm-1": 870, "symmetry": "A", "area_percent_of_strongest": 3, "kinetic_energy_and_motion": "O 61%, Si 39%; stretches Si–O antisymmetrically"}, {"frequency_cm-1": 909, "symmetry": "B", "area_percent_of_strongest": 11, "kinetic_energy_and_motion": "O 99%; stretches Si–O symmetrically"}, {"frequency_cm-1": 919, "symmetry": "A", "area_percent_of_strongest": 100, "kinetic_energy_and_motion": "O 97%; stretches Si–O symmetrically"}, {"frequency_cm-1": 1058, "symmetry": "A", "area_percent_of_strongest": 20, "kinetic_energy_and_motion": "O 55%, Si 45%; stretches Si–O antisymmetrically"}, {"frequency_cm-1": 1083, "symmetry": "B", "area_percent_of_strongest": "<1", "kinetic_energy_and_motion": "O 59%, Si 39%; stretches Si–O antisymmetrically"}], "optical_modes_by_where_symmetry_allows_them": {"Raman and infrared": "26A + 28B"}, "mean_electronic_permittivity": 3.21}, "ground_state": {"method": "r²SCAN", "program": "dft", "energy_above_hull_meV_per_atom": 34, "magnetic_order": "none"}, "notes_on_the_results": {"notes": ["In the vibration at 919 cm⁻¹, with the largest move of an atom taken as 0.1 Å, the first-order changes of length include +0.06 to +0.11 Å for Si–O (1.58 to 1.65 Å long, and changing most at 1.65), −0.11 to +0.01 Å for Al–O (1.84 to 1.98 Å long, and changing most at 1.95) and −0.08 to +0.01 Å for Ca–O (2.25 to 2.69 Å long, and changing most at 2.25).", "Polar modes are given at their transverse frequencies, with only the Raman area that is scattered within about 15 cm⁻¹ of those. Their longitudinal and oblique waves scatter at other frequencies, up to 1142 cm⁻¹, and are left out of the lines, the total and the shares."]}, "run_times": {"this_property": ["r²SCAN DFPT Γ-point phonons, permittivity and Born charges with their ground state (19 atoms, 64 k-points, further k-points of its own for the field's response): 36 s on 16 vCPUs (AMD EPYC).", "r²SCAN DFPT Raman tensors and χ⁽²⁾ with their ground state (19 atoms, 18 k-points, 48-point k-mesh for the density and further k-points of its own for the field's response): 83 s on 16 vCPUs (AMD EPYC).", "Together these used 32 vCPU-minutes."]}}